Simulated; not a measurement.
{"formula": "Ca2PdAl3", "space_group": "R-3m", "property": "electric field gradients and quadrupole couplings", "method": {"name": "r²SCAN", "program": "our DFT code", "known_error": "In our tests on 74 crystals, 83 quadrupole couplings of various elements lay typically 10% from the measured ones, and within 25% four times in five, though small ones can be far off."}, "notes": ["The gradients are for atoms at rest. Vzz is the tensor's principal value of largest size. A coupling is the size of eQVzz/h, for the isotope's tabulated quadrupole moment Q (Stone, IAEA, INDC(NDS)-0833, 2021).", "The gradient at Pd is what is left of large parts that cancel. In our repeats of gradients over 0.3 × 10²¹ V/m² that passed our other checks, our DFT code's and VASP's sizes differed by over a quarter at 3 of 36 sites of Pd and 12 of 55 of Pt."], "caution": "Some of these results are doubtful; see the notes after them.", "values": {"sites": {"Ca": {"Vzz_1e21_V_per_m2": 0.13, "asymmetry": 0.0, "isotope": "43Ca", "quadrupole_coupling_size_MHz": 0.127, "highest_NQR_line_MHz": 0.027}, "Pd": {"Vzz_1e21_V_per_m2": -0.16, "asymmetry": 0.0, "isotope": "105Pd", "quadrupole_coupling_size_MHz": 2.61, "highest_NQR_line_MHz": 0.783}, "Al": {"Vzz_1e21_V_per_m2": 0.83, "asymmetry": 0.99, "isotope": "27Al", "quadrupole_coupling_size_MHz": 2.96, "highest_NQR_line_MHz": 0.784}}}, "structure": {"cell": {"a": 5.547, "c": 13.561}, "sites": [["Ca", "6c", 0, 0, 0.374], ["Pd", "3a", 0, 0, 0], ["Al", "9d", 0.5, 0, 0.5]], "relaxed_in": "r²SCAN", "starting_structure": "a calculated one from the Alexandria database"}, "ground_state": {"method": "r²SCAN", "program": "our DFT code", "energy_above_hull_meV_per_atom": 34, "magnetic_order": "none"}, "notes_on_the_results": {"notes": ["By Löwdin's projections, Al's p orbital along the axis of Vzz holds 0.69 electrons, and the two across it 0.87 each on average. These counts move charge from anions to cations, so they compare only between sites with like neighbours, and to about 0.03 electron. In our tests an imbalance of under 0.2 electron followed the gradient poorly.", "At Ca and Pd, a coarser mesh of k-points may change the gradient by up to a quarter, or by 0.04 × 10²¹ V/m² where it is small.", "Where the asymmetry is near 1, Vzz's sign and axis say little.", "The remaining notes are on the crystal's structure and ground state.", "The crystal lies 34 meV per atom above another structure of this formula, one from Alexandria in space group P6_3/mmc."]}, "run_times": {"this_property": ["Our DFT code, r²SCAN single point with electric field gradients (6 atoms, 15×15×15 k-mesh): 4 s on 16 vCPUs (AMD EPYC).", "Our DFT code, r²SCAN single point with electric field gradients (6 atoms, 12×12×12 k-mesh): 18 s on 4 vCPUs (Intel Xeon).", "Our DFT code, r²SCAN single point (6 atoms, 9×9×9 k-mesh): 6 s on 4 vCPUs (AMD EPYC).", "Together these used 2.7 vCPU-minutes."]}}